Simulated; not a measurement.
{"series": "A free film of α (corundum, R-3c) Al2O3 with (11-20) faces, 6 layers of cations thick, bare", "what_changes": "the strain", "about": "These values are gathered from the members' own records, and the series may have further members that aren't given here. A pair of members is compared in the methods that have both. The methods disagree on it if two put it in opposite orders, each by more than any stated margin, and it's otherwise too close to tell if one is within that margin. Signs are counted likewise. A percentage is null where the mean size is within the margin. Agreement between methods doesn't show that they're right.", "quantities": [{"quantity": "the mean surface energy of its two faces, in J/m²", "methods_and_checks": ["Single points, in VASP unless another code is named, on r²SCAN+rVV10 structures that the learned potential PET-MAD searched, at 0 K with static nuclei. One-shot HSE06 is HSE06's energy and levels on r²SCAN+rVV10's orbitals, without self-consistency. r²SCAN+rVV10's bare surface energies, as means over Wulff shapes, against 17 measured on oxides, nearly all by calorimetry on powders: 28% off on average (our mark is 25%), and 7 are too large in size; the changes between them are 79% off (mark 50%), and 37 of 49 go the right way. This missed our marks. The measurements disagree too: monoclinic ZrO2 has 3.45 J/m² by its heat of solution (Radha et al., 2009), and 1.93 by that of adsorbing water (Drazin and Castro, 2015). r²SCAN+rVV10's shifts of the outer atoms, against 18 from diffraction on TiO2, Al2O3, MgO and ZnO: 64% off on average (our mark is 40%), and 12 are too large in size; 16 of 18 have the right sign. This missed our marks. A search with twice the effort, from another seed, found a lower form, by over 0.02 J/m², in 0 of 40 bare films that keep their phase. The largest gain was 0.00 J/m², or 0% of their mean surface energy. The records give the forms so found, but a film with no such start may have missed as much."], "members": [{"member": "at -2% biaxial strain", "r²SCAN+rVV10": 2.518, "r²SCAN": 2.248, "PBEsol": 2.118, "LDA": 2.46, "one-shot HSE06": 2.076}, {"member": "at its crystal's own lattice", "r²SCAN+rVV10": 2.533, "r²SCAN": 2.29, "PBEsol": 2.156, "LDA": 2.404, "one-shot HSE06": 2.127, "PBEsol in Quantum ESPRESSO": 2.217}, {"member": "at +2% biaxial strain", "r²SCAN+rVV10": 2.5, "r²SCAN": 2.267, "PBEsol": 2.136, "LDA": 2.37, "one-shot HSE06": 2.106}, {"member": "with its lattice free", "r²SCAN+rVV10": 2.509, "r²SCAN": 2.27, "PBEsol": 2.153, "LDA": 2.375, "one-shot HSE06": 2.104}], "agreement": {"margin": 0.02, "all methods": {"on_each_member's_sign": {"agree": 4, "disagree": 0}, "on_each_pair's_order": {"agree": 0, "disagree": 3, "too_close_to_tell": 3}}, "r²SCAN against r²SCAN+rVV10": {"on_each_member's_sign": {"agree": 4, "disagree": 0}, "on_each_pair's_order": {"agree": 1, "disagree": 0, "too_close_to_tell": 5}, "mean_difference": -0.246, "mean_absolute_difference_as_percent_of_the_mean_size": 9.8, "mean_absolute_difference_in_changes_between_members_as_percent_of_their_mean_size": null}, "PBEsol against r²SCAN+rVV10": {"on_each_member's_sign": {"agree": 4, "disagree": 0}, "on_each_pair's_order": {"agree": 0, "disagree": 0, "too_close_to_tell": 6}, "mean_difference": -0.374, "mean_absolute_difference_as_percent_of_the_mean_size": 14.9, "mean_absolute_difference_in_changes_between_members_as_percent_of_their_mean_size": null}, "LDA against r²SCAN+rVV10": {"on_each_member's_sign": {"agree": 4, "disagree": 0}, "on_each_pair's_order": {"agree": 2, "disagree": 0, "too_close_to_tell": 4}, "mean_difference": -0.113, "mean_absolute_difference_as_percent_of_the_mean_size": 4.5, "mean_absolute_difference_in_changes_between_members_as_percent_of_their_mean_size": null}, "one-shot HSE06 against r²SCAN+rVV10": {"on_each_member's_sign": {"agree": 4, "disagree": 0}, "on_each_pair's_order": {"agree": 2, "disagree": 0, "too_close_to_tell": 4}, "mean_difference": -0.412, "mean_absolute_difference_as_percent_of_the_mean_size": 16.4, "mean_absolute_difference_in_changes_between_members_as_percent_of_their_mean_size": null}}}, {"quantity": "the film's energy over the compound's usual crystal, in meV per cation", "methods_and_checks": ["Single points, in VASP unless another code is named, on r²SCAN+rVV10 structures that the learned potential PET-MAD searched, at 0 K with static nuclei. One-shot HSE06 is HSE06's energy and levels on r²SCAN+rVV10's orbitals, without self-consistency. r²SCAN+rVV10's bare surface energies, as means over Wulff shapes, against 17 measured on oxides, nearly all by calorimetry on powders: 28% off on average (our mark is 25%), and 7 are too large in size; the changes between them are 79% off (mark 50%), and 37 of 49 go the right way. This missed our marks. The measurements disagree too: monoclinic ZrO2 has 3.45 J/m² by its heat of solution (Radha et al., 2009), and 1.93 by that of adsorbing water (Drazin and Castro, 2015). r²SCAN+rVV10's shifts of the outer atoms, against 18 from diffraction on TiO2, Al2O3, MgO and ZnO: 64% off on average (our mark is 40%), and 12 are too large in size; 16 of 18 have the right sign. This missed our marks. A search with twice the effort, from another seed, found a lower form, by over 0.02 J/m², in 0 of 40 bare films that keep their phase. The largest gain was 0.00 J/m², or 0% of their mean surface energy. The records give the forms so found, but a film with no such start may have missed as much."], "members": [{"member": "at -2% biaxial strain", "r²SCAN+rVV10": 477.5, "r²SCAN": 434.0, "PBEsol": 418.5, "LDA": 457.3, "one-shot HSE06": 402.1}, {"member": "at its crystal's own lattice", "r²SCAN+rVV10": 468.3, "r²SCAN": 423.4, "PBEsol": 398.6, "LDA": 444.5, "one-shot HSE06": 393.2}, {"member": "at +2% biaxial strain", "r²SCAN+rVV10": 508.9, "r²SCAN": 459.6, "PBEsol": 424.1, "LDA": 490.5, "one-shot HSE06": 429.5}, {"member": "with its lattice free", "r²SCAN+rVV10": 463.8, "r²SCAN": 419.6, "PBEsol": 398.0, "LDA": 439.1, "one-shot HSE06": 389.0}], "agreement": {"margin": 3.0, "all methods": {"on_each_member's_sign": {"agree": 4, "disagree": 0}, "on_each_pair's_order": {"agree": 5, "disagree": 0, "too_close_to_tell": 1}}, "r²SCAN against r²SCAN+rVV10": {"on_each_member's_sign": {"agree": 4, "disagree": 0}, "on_each_pair's_order": {"agree": 6, "disagree": 0}, "mean_difference": -45.5, "mean_absolute_difference_as_percent_of_the_mean_size": 9.5, "mean_absolute_difference_in_changes_between_members_as_percent_of_their_mean_size": 12.5}, "PBEsol against r²SCAN+rVV10": {"on_each_member's_sign": {"agree": 4, "disagree": 0}, "on_each_pair's_order": {"agree": 5, "disagree": 0, "too_close_to_tell": 1}, "mean_difference": -69.8, "mean_absolute_difference_as_percent_of_the_mean_size": 14.6, "mean_absolute_difference_in_changes_between_members_as_percent_of_their_mean_size": 56.3}, "LDA against r²SCAN+rVV10": {"on_each_member's_sign": {"agree": 4, "disagree": 0}, "on_each_pair's_order": {"agree": 6, "disagree": 0}, "mean_difference": -21.8, "mean_absolute_difference_as_percent_of_the_mean_size": 4.5, "mean_absolute_difference_in_changes_between_members_as_percent_of_their_mean_size": 15.6}, "one-shot HSE06 against r²SCAN+rVV10": {"on_each_member's_sign": {"agree": 4, "disagree": 0}, "on_each_pair's_order": {"agree": 6, "disagree": 0}, "mean_difference": -76.2, "mean_absolute_difference_as_percent_of_the_mean_size": 15.9, "mean_absolute_difference_in_changes_between_members_as_percent_of_their_mean_size": 9.8}}}, {"quantity": "the film's gap, in eV", "methods_and_checks": ["Single points, in VASP unless another code is named, on r²SCAN+rVV10 structures that the learned potential PET-MAD searched, at 0 K with static nuclei. One-shot HSE06 is HSE06's energy and levels on r²SCAN+rVV10's orbitals, without self-consistency. The crystals' ionisation energies in HSE06, one-shot or self-consistent, against 9 from photoemission on oxides and GaN: 7% off on average (our mark is 10%), and 3 are too large in size; the changes between them are 71% off (mark 50%), and 24 of 27 go the right way. This missed our marks. A search with twice the effort, from another seed, found a lower form, by over 0.02 J/m², in 0 of 40 bare films that keep their phase. The largest gain was 0.00 J/m², or 0% of their mean surface energy. The records give the forms so found, but a film with no such start may have missed as much. One-shot gaps are wider than self-consistent ones by 10% in TiO2, 32% in CeO2, and within 5% of them in our other compounds that had both."], "members": [{"member": "at -2% biaxial strain", "r²SCAN+rVV10": 4.21, "one-shot HSE06": 5.22}, {"member": "at its crystal's own lattice", "r²SCAN+rVV10": 4.04, "one-shot HSE06": 5.07}, {"member": "at +2% biaxial strain", "r²SCAN+rVV10": 3.94, "one-shot HSE06": 4.95}, {"member": "with its lattice free", "r²SCAN+rVV10": 4.08, "one-shot HSE06": 5.11}], "agreement": {"margin": 0.05, "one-shot HSE06 against r²SCAN+rVV10": {"on_each_member's_sign": {"agree": 4, "disagree": 0}, "on_each_pair's_order": {"agree": 5, "disagree": 0, "too_close_to_tell": 1}, "mean_difference": 1.02, "mean_absolute_difference_as_percent_of_the_mean_size": 25.1, "mean_absolute_difference_in_changes_between_members_as_percent_of_their_mean_size": 9.4}}}, {"quantity": "the crystal's ionisation energy through the film's faces, as their mean, in eV", "methods_and_checks": ["Single points, in VASP unless another code is named, on r²SCAN+rVV10 structures that the learned potential PET-MAD searched, at 0 K with static nuclei. One-shot HSE06 is HSE06's energy and levels on r²SCAN+rVV10's orbitals, without self-consistency. The crystals' ionisation energies in HSE06, one-shot or self-consistent, against 9 from photoemission on oxides and GaN: 7% off on average (our mark is 10%), and 3 are too large in size; the changes between them are 71% off (mark 50%), and 24 of 27 go the right way. This missed our marks. A search with twice the effort, from another seed, found a lower form, by over 0.02 J/m², in 0 of 40 bare films that keep their phase. The largest gain was 0.00 J/m², or 0% of their mean surface energy. The records give the forms so found, but a film with no such start may have missed as much. One-shot gaps are wider than self-consistent ones by 10% in TiO2, 32% in CeO2, and within 5% of them in our other compounds that had both."], "members": [{"member": "at -2% biaxial strain", "r²SCAN+rVV10": 8.62, "one-shot HSE06": 9.44}, {"member": "at its crystal's own lattice", "r²SCAN+rVV10": 8.83, "one-shot HSE06": 9.64}, {"member": "at +2% biaxial strain", "r²SCAN+rVV10": 8.6, "one-shot HSE06": 9.4}, {"member": "with its lattice free", "r²SCAN+rVV10": 8.85, "one-shot HSE06": 9.66}], "agreement": {"margin": 0.05, "one-shot HSE06 against r²SCAN+rVV10": {"on_each_member's_sign": {"agree": 4, "disagree": 0}, "on_each_pair's_order": {"agree": 4, "disagree": 0, "too_close_to_tell": 2}, "mean_difference": 0.81, "mean_absolute_difference_as_percent_of_the_mean_size": 9.3, "mean_absolute_difference_in_changes_between_members_as_percent_of_their_mean_size": 6.2}}}, {"quantity": "the mean surface stress, in N/m", "methods_and_checks": ["Single points, in VASP unless another code is named, on r²SCAN+rVV10 structures that the learned potential PET-MAD searched, at 0 K with static nuclei. One-shot HSE06 is HSE06's energy and levels on r²SCAN+rVV10's orbitals, without self-consistency. It hasn't been checked against measurements. A search with twice the effort, from another seed, found a lower form, by over 0.02 J/m², in 0 of 40 bare films that keep their phase. The largest gain was 0.00 J/m², or 0% of their mean surface energy. The records give the forms so found, but a film with no such start may have missed as much."], "members": [{"member": "at -2% biaxial strain", "r²SCAN+rVV10": 5.99}, {"member": "at its crystal's own lattice", "r²SCAN+rVV10": 1.94}, {"member": "at +2% biaxial strain", "r²SCAN+rVV10": 1.51}]}]}